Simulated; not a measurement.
{"formula": "WO3", "space_group": "P4/ncc", "property": "relaxed structure and formation energy", "method": {"name": "r²SCAN", "program": "our DFT code", "known_error": "On oxides and halides in our tests, it missed measured formation enthalpies by 0.07 eV per atom and volumes by 1% on average. Its competing phases and elements may have used one too. Put on one zero, their energies agreed within 0.13 meV per atom in nine of ten, but about one magnetic run in fifty ended in another state."}, "notes": ["A learned potential took the relaxation's first steps, and DFT finished it. No distortion of lower symmetry was looked for, except any that an order of spins or orbitals brings, so the crystal may be unstable against one.", "The values with spin–orbit coupling rest on a further run, with no atom moved. All the others leave it out. In our tests on six compounds, our DFT code and VASP differed by 0.01 eV per atom on average in the coupling's effect on the formation energy.", "The hull is built from a list of measured and predicted phases of these elements, in the same method. Most of those were relaxed by a learned potential and then loosely by DFT, which in a few left the potential's cell as it was.", "In our tests the cohesive energies of 22 transition metals missed by 0.4 eV per atom on average, and a compound carries its elements' errors in proportion.", "A label such as O1 counts that element's sites, in the structure's order.", "The formation energy is relative to bcc W and O₂ molecules.", "The gap in r²SCAN is typically 20 to 30% too narrow, by our tests."], "values": {"formation_energy_eV_per_atom": -2.308, "energy_above_hull_meV_per_atom": 5, "cohesive_energy_eV_per_atom": 6.43, "band_gap_eV": 1.53, "gap_is_direct": true, "least_direct_gap_eV": 1.53, "density_g_per_cm3": 7.11, "volume_Å3_per_atom": 13.54, "magnetic_order": "none", "formation_energy_with_spin_orbit_eV_per_atom": -2.293, "band_gap_with_spin_orbit_eV": 1.49, "least_direct_gap_with_spin_orbit_eV": 1.49, "dimensions_of_bonding": 3, "is_polar": false, "nearest_neighbours_Å": {"W–O": 1.74}, "neighbours": {"W": "6 O (1 at 1.74, 4 at 1.90 and 1 at 2.23 Å) [WO₆ octahedron, uneven bonds, angles 81 to 99°]", "O1": "2 W at 1.74 and 2.23 Å (180° apart)", "O2": "2 W at 1.90 Å (160° apart)"}, "shortest_distances_of_other_pairs_Å": {"W–W": 3.74}, "lowest_mixture_of_other_formulas": [{"formula": "W25O73", "space_group": "P2/c", "share_of_atoms": 0.98, "formation_energy_eV_per_atom": -2.31, "structure_is_from": "the Materials Project"}, {"formula": "O2", "space_group": "C2/m", "share_of_atoms": 0.02, "formation_energy_eV_per_atom": -0.028, "structure_is_from": "the Materials Project"}], "energy_above_that_mixture_meV_per_atom": -43}, "measured": ["Measured on WO3 (P21/c): band gap 2.7 eV (indirect).", "Measured on WO3 (P21/c): band gap 2.8 eV (n-type).", "Measured on WO3 (P21/c): band gap 2.75 eV (crystalline).", "Measured on WO3 (P21/c): cohesive energy 2439.8 kJ/mol (standard enthalpy of atomisation at 298 K).", "Measured on WO3 (P21/c): density 7.16 g/cm³.", "Measured on WO3 (α): density 7.29 g/cm³ (theoretical (fully dense) density).", "Measured on WO3 (P21/c): formation enthalpy -200 kcal/mol, or -2.17 eV/atom.", "Measured on WO3 (P21/c): formation enthalpy -200.84 kcal/mol (298 K, yellow form).", "Measured on WO3 (P21/c): formation enthalpy -201.45 kcal/mol (298 K, yellow form).", "Measured on WO3 (P21/c): smallest direct gap 3.5 eV (direct optical gap, photoelectrochemical).", "Measured: volume 13.74 Å³/atom (diffraction)."], "structure": {"origin_choice": 2, "cell": {"a": 5.221, "c": 7.947}, "sites": [["W", "4c", 0.25, 0.25, 0.2141], ["O", "4c", 0.25, 0.25, 0.4953], ["O", "8f", 0.0441, 0.9559, 0.25]], "relaxed_in": "r²SCAN", "before_relaxation": {"source": "a calculated one from the Materials Project", "space_group": "P4/ncc", "origin_choice": 2, "cell": {"a": 5.237, "c": 7.899}, "sites": [["W", "4c", 0.25, 0.25, 0.2167], ["O", "4c", 0.25, 0.25, 0.4942], ["O", "8f", 0.047, 0.953, 0.25]]}}, "notes_on_the_results": {"notes": ["Through its 6 O, W shares corners with 6 W (W–O–W 160 to 180°).", "The strongest bonds, judged by their lengths, form a three-dimensional network, which would be layers without the W–O bonds of 2.23 Å or more.", "The crystal lies 5 meV per atom above another structure of this formula, a measured one (COD 2106293) in space group P-1. That structure has a formation energy of −2.313 eV per atom and 13.4 Å³ per atom, and is listed with 32 atoms in its primitive cell. On its own mesh of k-points, that structure's gap is 2.1 eV in r²SCAN.", "The relaxed crystal is itself among the listed phases, one from the Materials Project, and the Materials Project or the COD lists a sample in its space group.", "No moments survive from a start with parallel spins.", "The band gap is direct, at Γ. The valence bands are as high at a point near k = (0.29, 0.29, 0), to within 0.01 eV. Here k is in the reciprocal axes of the conventional cell."]}, "run_times": {"relaxation_and_ground_state": ["Our DFT code, r²SCAN single point, 3 runs (16 atoms): from 7 s (36 k-points) to 13 s (245 k-points) on 4 vCPUs (AMD EPYC), summing to 28 s.", "Our DFT code, r²SCAN relaxation (16 atoms, 36 k-points, 8 steps): 11 s on 4 vCPUs (AMD EPYC).", "Our DFT code, r²SCAN single point with band energies, 2 runs (16 atoms, 36 k-points): 7 s (bands at 10 k-points) and 12 s (bands at 40 k-points) on 4 vCPUs (AMD EPYC).", "Our DFT code, r²SCAN+SOC single point with band energies, 2 runs (16 atoms, 36 k-points, bands at 9 k-points): 7 to 9 s each on 16 vCPUs (AMD EPYC).", "Together these used 8.1 vCPU-minutes."]}}